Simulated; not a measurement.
{"formula": "HfInH", "space_group": "P-6m2", "property": "optical response and colour of a metal", "method": {"name": "r²SCAN", "program": "dft", "known_error": "In our tests on 21 metals, its reflectance near 633 nm missed the measured one by 4 percentage points in the median, but by 19 to 28 in copper, TiN and AuAl₂, and in an earlier test by 38 in VN."}, "notes": ["The spectrum is that of independent particles, without local fields or spin–orbit coupling. The free electrons' damping isn't calculated, but taken as 0.1 eV. The transitions between bands are smeared by 0.1 eV, and their lifetimes, which would smooth peaks and dips, are left out.", "A reflectance is a flat surface's at normal incidence, and the colour is that of its mirror reflection in daylight. They and ε are means over polarisations. The film is free-standing and has that mean ε, and the sunlight is AM1.5G. The sphere is far smaller than the wavelength, and a value for a range is a mean over photon energy. The dip is the lowest clear local minimum from 390 to 750 nm, and its place is only rough.", "The lowest plasmon is taken as the first energy at which ε₁ rises through zero with an ε₂ under 2, or under 5 if that zero is sharp. The strongest peak of energy loss can lie far higher. Over 8 eV ε₁ often grazes zero, so the plasmon can be many eV wide, and another zero could have counted. Its energy hasn't been tested against measurement."], "values": {"unscreened_plasma_energy_of_free_electrons_eV": 5.01, "least_unscreened_plasma_energy_over_polarisations_eV": 4.39, "polarisation_of_plasmon_and_onset": "across c", "lowest_plasmon_eV": 14.75, "interband_onset_eV": 0.38, "reflectance_percent": {"450 nm": 43, "550 nm": 45, "633 nm": 48, "650 nm": 47}, "permittivity_at_633_nm": {"ε1": 6.8, "ε2": 19}, "dip_in_reflectance": {"wavelength_nm": 510, "reflectance_percent": 42}, "interband_ε2": {"0.5 eV": 5.4, "0.75 eV": 12, "1 eV": 13, "1.25 eV": 13, "1.5 eV": 14, "2 eV": 19, "3 eV": 15, "5 eV": 10}, "colour_CIELAB": {"L*": 73, "a*": 3, "b*": 3, "C*": 5}, "sunlight_absorbed_by_an_opaque_piece_percent": 50, "daylight_through_a_10_nm_film_percent": 29, "width_of_hyperbolic_range_eV": 0.0, "absorption_of_a_small_sphere_in_water_um2_per_um3": {"400 to 700 nm": 13, "700 to 1350 nm": 7.5}, "mean_interband_ε2_from_800_to_2500_nm": 12}, "structure": {"cell": {"a": 3.346, "c": 4.875}, "sites": [["Hf", "1a", 0, 0, 0], ["In", "1d", "1/3", "2/3", 0.5], ["H", "1e", "2/3", "1/3", 0]], "relaxed_in": "r²SCAN", "starting_structure": "a calculated one from the Alexandria database"}, "ground_state": {"method": "r²SCAN", "program": "dft", "energy_above_hull_meV_per_atom": 0, "magnetic_order": "none"}, "notes_on_the_results": {"notes": ["The free electrons' plasma energy is 5.01 eV (5.3 across c and 4.4 along c). The plasmon is given for light polarised across c, where the crystal conducts best. That polarisation's ε₁ first rises through zero at 1.26 eV, but with an ε₂ of 16 that is too damped to count as a plasmon. The lowest zero that is sharp, or has little loss, is the plasmon at 14.75 eV.", "Up to 8 eV, the mean ε₂ of the transitions between bands has local peaks of 19 at 2.0 eV and 18 at 3.5 eV. For light polarised across c, the ε₂ of the transitions between bands first reaches 1 at 0.38 eV. A clear window, in which it stays under 1 just above the plasmon, is looked for only where the plasmon lies under 5 eV.", "At 633 nm, depending on the polarisation, it reflects 50% across c and 45% along c, a contrast of 5 points.", "The absorption of a small sphere of it in water has no strong, clear peak between 0.5 and 5 eV, but rises to 56 μm² per μm³ by 5 eV. The sphere's plasmon needs ε₁ near −3.5 and a small ε₂.", "From 4.07 eV to 4.76 eV, ε₁ is negative for one polarisation and positive for another, and that is the widest of several such stretches. But to count as hyperbolic it has to be larger in size than ε₂ in both, and no such range is 0.05 eV wide. Within that stretch it comes nearest at 4.32 eV, where ε is 1.3 + 10i across c and −7.7 + 12i along c."]}, "run_times": {"this_property": ["r²SCAN single point with independent-particle optics (3 atoms, 1,521 k-points, 42 bands, k·p interpolation between the k-points): 35 s on 4 vCPUs (Intel Xeon)."]}}